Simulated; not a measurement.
{"material": "amorphous SiO₂/largely crystalline HfO₂ with an oxide layer of 50% Rb and 50% Zr", "family": "dipole layers between amorphous silica and largely crystalline hafnia", "design": {"dopant": "Rb", "codopant": "Zr", "share": 50}, "added_cations_1e14_per_cm2": {"Rb": 3.63, "Zr": 3.63}, "method": "Learned potentials made this structure. NEP89 quenched the two films, and PET-MAD relaxed them, and then, with every mass set to 25 u, melted the middle of the stack at 5000 K, held it at 3200 K for 4.5 ps, cooled it to 1400 K in 9 ps and then to 100 K, and relaxed it. r²SCAN at 500 eV (PAW, Γ point, dipole correction) then relaxed it for up to 12 steps, towards 0.12 eV/Å. Atoms tagged 0 stayed where the potentials put them, and those tagged 2 moved as one body. The undoped stacks' and crystalline oxides' values were calculated beforehand in the DFT code, with the same PAW files. A threshold shift is the vacuum step of a blank, which is the same stack with a layer of HfO₂, less this stack's.", "check_against_measurements": "This method missed its check: for six elements, differences between mean shifts were 0.32 V off, where 0.25 was allowed and predicting no change gives 0.44. That supports a large change's direction, and not its size. The other quantities are unchecked. No measured shift was compared for Rb. No measured shift was compared for Zr.", "limits": "There is no silicon channel, gate metal or fixed charge, and the layer was put at the interface by hand. The potentials have no explicit long-range electrostatics. PET-MAD's energies favour large dipoles more than r²SCAN's do, so it probably exaggerates differences between layers. The slab's free faces can set its gap. The melt's height is fixed by an assumed volume for each oxide, which the added thickness mostly repeats.", "note": "This is one small glass. Its step scatters from glass to glass by 0.6 to 1.2 V, depending on the layer, so only the mean of many is a prediction. A state's shares are as the DFT code divides it among the atoms, and another division would give other shares.", "zero_of_the_shifts": "The blank only adds HfO₂ to HfO₂, which should shift nothing, yet its vacuum step lies 0.26 ± 0.05 V from that of the stack with no layer, for an unknown cause. So the zero of these shifts is unsure by about that much, and those from the blank were mostly more negative than the measured ones.", "threshold_shift_of_all_cells_V": {"mean": -1.13, "standard_error": 0.084, "cells": 127, "mean_from_the_stack_with_no_layer": -0.869}, "r2SCAN": {"vacuum_step_hafnia_less_silica_eV": -0.708, "slab_gap_eV": 3.882, "highest_filled_state_shares": {"O": 0.92, "Si": 0.0, "Hf": 0.03, "Zr": 0.02, "Rb": 0.02}, "lowest_empty_state_shares": {"O": 0.38, "Si": 0.0, "Hf": 0.61, "Zr": 0.0, "Rb": 0.0}, "threshold_shift_V": -0.177, "largest_force_left_eV_per_angstrom": 0.059, "dopants": {"Rb": {"effective_coordination_number": 5.3, "oxygen_bond_angstrom": 2.912, "share_of_its_oxygens_on_Si": 0.41, "share_of_its_oxygens_on_Hf": 0.59}, "Zr": {"effective_coordination_number": 5.35, "oxygen_bond_angstrom": 2.068, "share_of_its_oxygens_on_Si": 0.18, "share_of_its_oxygens_on_Hf": 0.77}}, "Si_O_Si_bridges": 46, "oxygens_on_one_Si": 4, "O_O_bonds": 0}, "structure_from_the_learned_potentials": {"cell_angstrom": [10.5, 10.5, 29.0], "elements": "O Si O O O O Si O O O Si O O Si O O Si Si Si O O Si O O O Si Si O Si O O O Si O O Si Si O O Si O Si O Si O O O O Si Si O O Si O O Si O O Si O O O O O O O Si O O O Si O O O Hf O O O O O Hf O O Hf O O Hf O O O Hf O O O Hf O O O Hf O Hf O O O O O O O O O O O Hf O O Hf Hf Hf O O Hf O O Hf Hf Hf Hf Hf Hf Hf O O O Hf Hf Hf O O O O O O Hf O O Zr O Rb O O Rb O O Zr O Zr O Zr O Rb O Rb", "tags": "010010001011001101110100101100110100100110001000000100100001011101101111112212221112112212212112212111222112122222112122222121222111111121111212111111111111111111", "positions_angstrom": [[7.891, 5.193, 6.253], [9.211, 1.347, 10.586], [6.822, 0.282, 7.983], [1.609, 0.13, 7.934], [2.358, 1.026, 9.908], [0.536, 1.276, 5.812], [8.693, 3.921, 6.918], [8.406, 7.182, 7.955], [3.316, 9.654, 11.609], [0.491, 7.145, 7.847], [8.485, 5.145, 9.847], [7.842, 1.708, 9.782], [2.058, 3.404, 5.304], [9.74, 7.282, 8.893], [9.81, 6.083, 9.919], [6.729, 8.559, 9.842], [4.563, 2.6, 8.192], [2.374, 8.412, 11.202], [2.404, 5.549, 11.551], [7.038, 5.802, 9.537], [5.439, 8.671, 7.687], [9.816, 8.923, 11.211], [3.94, 5.146, 5.165], [1.858, 6.798, 5.574], [2.372, 5.614, 9.895], [4.308, 0.776, 5.863], [6.217, 7.037, 10.215], [0.862, 8.806, 11.653], [6.03, 9.64, 8.837], [7.02, 7.79, 5.78], [7.945, 6.379, 13.945], [3.987, 1.689, 11.712], [7.302, 1.797, 8.249], [9.748, 8.698, 9.616], [4.41, 7.724, 5.419], [0.564, 7.515, 6.251], [8.01, 6.509, 12.375], [9.622, 7.086, 5.623], [4.414, 2.258, 5.115], [3.177, 3.007, 11.079], [9.185, 10.408, 11.392], [1.221, 1.483, 8.736], [6.127, 2.892, 8.29], [3.434, 6.524, 5.901], [1.06, 5.336, 12.418], [3.928, 3.719, 7.238], [5.436, 10.142, 5.506], [4.317, 1.161, 7.455], [8.194, 6.815, 6.374], [3.628, 3.622, 5.649], [8.135, 2.38, 6.965], [8.673, 3.795, 18.868], [0.884, 2.815, 6.233], [3.536, 6.479, 7.511], [10.273, 1.406, 9.371], [1.424, 10.497, 6.312], [8.848, 4.271, 8.478], [2.868, 0.084, 5.575], [5.616, 8.594, 6.07], [10.068, 6.15, 16.327], [0.703, 9.109, 5.993], [6.516, 6.908, 11.809], [3.595, 4.425, 11.864], [4.944, 10.474, 9.765], [10.112, 3.799, 6.144], [3.927, 3.014, 9.614], [3.255, 6.732, 9.088], [1.507, 2.741, 7.749], [4.705, 6.788, 9.814], [8.956, 7.812, 12.018], [3.667, 0.437, 10.682], [2.54, 8.133, 9.592], [7.453, 4.565, 16.455], [8.761, 9.182, 18.843], [10.174, 0.586, 22.356], [8.427, 9.97, 22.069], [0.841, 8.984, 18.572], [6.675, 9.648, 23.881], [8.425, 7.246, 21.877], [8.422, 1.997, 21.87], [10.205, 5.023, 18.092], [6.347, 8.349, 19.076], [10.122, 6.446, 20.017], [4.924, 8.501, 23.458], [3.368, 1.376, 15.768], [10.161, 1.134, 20.016], [1.423, 8.502, 23.462], [1.423, 4.724, 22.072], [10.284, 3.423, 16.776], [4.923, 9.971, 22.066], [8.423, 3.248, 23.456], [8.212, 6.204, 18.162], [8.424, 4.722, 22.069], [7.728, 8.369, 16.417], [8.274, 7.455, 19.714], [3.175, 1.955, 23.825], [3.178, 7.206, 23.834], [1.276, 2.738, 14.164], [6.674, 5.835, 22.36], [5.205, 0.493, 18.189], [10.251, 0.059, 18.062], [8.213, 1.049, 17.895], [4.921, 4.723, 22.07], [6.67, 7.207, 23.829], [6.673, 1.956, 23.823], [3.198, 0.82, 20.304], [1.497, 1.231, 18.074], [4.92, 7.248, 21.874], [5.453, 3.05, 17.774], [4.921, 1.997, 21.869], [10.17, 1.954, 23.828], [1.423, 9.972, 22.069], [3.173, 0.586, 22.354], [1.42, 7.25, 21.879], [2.546, 3.869, 16.747], [6.69, 4.596, 18.516], [8.425, 8.5, 23.46], [5.225, 1.53, 16.365], [3.172, 9.648, 23.882], [1.42, 1.999, 21.872], [4.922, 3.248, 23.455], [10.175, 9.647, 23.885], [10.171, 7.205, 23.838], [3.001, 4.734, 18.432], [10.173, 5.838, 22.363], [1.681, 2.129, 19.807], [1.422, 3.25, 23.458], [6.675, 0.584, 22.354], [3.172, 5.838, 22.362], [8.236, 2.029, 19.757], [1.599, 6.233, 18.087], [6.783, 2.091, 15.199], [6.752, 0.704, 20.265], [8.495, 2.958, 15.822], [4.842, 7.177, 19.76], [6.957, 9.773, 17.747], [6.673, 4.396, 23.883], [3.369, 8.387, 19.392], [6.698, 6.03, 20.24], [3.44, 3.223, 19.653], [3.116, 5.986, 20.273], [10.173, 4.395, 23.885], [1.569, 7.506, 19.646], [3.172, 4.396, 23.885], [5.91, 10.17, 16.052], [8.225, 6.523, 16.001], [9.366, 2.445, 11.691], [6.412, 3.28, 12.691], [1.581, 3.05, 11.194], [6.546, 3.245, 20.021], [1.937, 5.979, 15.043], [8.38, 5.072, 11.543], [4.876, 5.744, 18.27], [0.192, 3.507, 12.785], [9.102, 3.608, 14.138], [4.993, 1.84, 19.667], [1.066, 3.96, 19.191], [1.507, 2.185, 16.091], [2.857, 7.08, 12.015], [7.195, 9.713, 13.838], [10.453, 0.668, 16.165], [3.092, 9.35, 16.898]]}, "structure_after_r2SCAN": {"cell_angstrom": [10.5, 10.5, 29.0], "elements": "O Si O O O O Si O O O Si O O Si O O Si Si Si O O Si O O O Si Si O Si O O O Si O O Si Si O O Si O Si O Si O O O O Si Si O O Si O O Si O O Si O O O O O O O Si O O O Si O O O Hf O O O O O Hf O O Hf O O Hf O O O Hf O O O Hf O O O Hf O Hf O O O O O O O O O O O Hf O O Hf Hf Hf O O Hf O O Hf Hf Hf Hf Hf Hf Hf O O O Hf Hf Hf O O O O O O Hf O O Zr O Rb O O Rb O O Zr O Zr O Zr O Rb O Rb", "tags": "010010001011001101110100101100110100100110001000000100100001011101101111112212221112112212212112212111222112122222112122222121222111111121111212111111111111111111", "positions_angstrom": [[7.891, 5.193, 6.253], [9.227, 1.368, 10.582], [6.822, 0.282, 7.983], [1.609, 0.13, 7.934], [2.369, 1.021, 9.895], [0.536, 1.276, 5.812], [8.693, 3.921, 6.918], [8.406, 7.182, 7.955], [3.303, 9.664, 11.605], [0.491, 7.145, 7.847], [8.486, 5.147, 9.847], [7.853, 1.724, 9.78], [2.058, 3.404, 5.304], [9.74, 7.282, 8.893], [9.816, 6.084, 9.914], [6.738, 8.56, 9.834], [4.563, 2.6, 8.192], [2.376, 8.418, 11.187], [2.43, 5.547, 11.537], [7.046, 5.814, 9.526], [5.439, 8.671, 7.687], [9.813, 8.926, 11.186], [3.94, 5.146, 5.165], [1.858, 6.798, 5.574], [2.386, 5.612, 9.884], [4.308, 0.776, 5.863], [6.228, 7.041, 10.228], [0.86, 8.812, 11.629], [6.03, 9.64, 8.837], [7.02, 7.79, 5.78], [8.046, 6.302, 13.934], [4.026, 1.692, 11.699], [7.302, 1.797, 8.249], [9.746, 8.706, 9.594], [4.41, 7.724, 5.419], [0.564, 7.515, 6.251], [8.033, 6.504, 12.372], [9.622, 7.086, 5.623], [4.414, 2.258, 5.115], [3.242, 3.023, 11.086], [9.197, 10.416, 11.367], [1.221, 1.483, 8.736], [6.127, 2.892, 8.29], [3.434, 6.524, 5.901], [1.098, 5.322, 12.42], [3.928, 3.719, 7.238], [5.436, 10.142, 5.506], [4.317, 1.161, 7.455], [8.194, 6.815, 6.374], [3.628, 3.622, 5.649], [8.135, 2.38, 6.965], [9.048, 3.798, 18.813], [0.884, 2.815, 6.233], [3.536, 6.479, 7.511], [10.268, 1.401, 9.348], [1.424, 10.497, 6.312], [8.848, 4.271, 8.478], [2.868, 0.084, 5.575], [5.616, 8.594, 6.07], [10.336, 6.264, 16.262], [0.703, 9.109, 5.993], [6.535, 6.891, 11.818], [3.641, 4.45, 11.852], [4.949, 10.473, 9.765], [10.112, 3.799, 6.144], [3.949, 3.022, 9.608], [3.268, 6.737, 9.09], [1.507, 2.741, 7.749], [4.716, 6.805, 9.816], [8.964, 7.82, 12.006], [3.671, 0.443, 10.682], [2.544, 8.139, 9.577], [7.859, 4.508, 16.5], [9.072, 9.249, 18.814], [10.5, 0.635, 22.293], [8.752, 10.018, 22.006], [1.143, 9.05, 18.448], [7.0, 9.696, 23.818], [8.751, 7.295, 21.814], [8.748, 2.045, 21.806], [10.525, 5.127, 18.038], [6.67, 8.375, 19.062], [10.459, 6.526, 19.95], [5.249, 8.549, 23.395], [3.7, 1.45, 15.725], [10.488, 1.148, 19.929], [1.748, 8.551, 23.398], [1.748, 4.772, 22.008], [10.727, 3.632, 16.691], [5.249, 10.019, 22.003], [8.749, 3.296, 23.392], [8.534, 6.23, 18.142], [8.75, 4.77, 22.006], [8.018, 8.346, 16.439], [8.589, 7.499, 19.668], [3.5, 2.004, 23.762], [3.504, 7.255, 23.771], [1.588, 2.725, 14.09], [6.999, 5.884, 22.297], [5.5, 0.502, 18.156], [10.515, 0.132, 18.018], [8.477, 1.109, 17.875], [5.247, 4.771, 22.007], [6.996, 7.256, 23.766], [6.998, 2.004, 23.76], [3.508, 0.867, 20.227], [1.764, 1.285, 17.939], [5.245, 7.296, 21.811], [5.768, 3.059, 17.755], [5.247, 2.045, 21.806], [10.496, 2.002, 23.765], [1.749, 10.02, 22.005], [3.499, 0.635, 22.291], [1.746, 7.298, 21.816], [2.955, 3.99, 16.63], [7.029, 4.61, 18.46], [8.751, 8.548, 23.397], [5.568, 1.538, 16.341], [3.498, 9.697, 23.818], [1.746, 2.047, 21.808], [5.248, 3.296, 23.392], [10.501, 9.695, 23.822], [10.496, 7.253, 23.774], [3.332, 4.791, 18.38], [10.499, 5.886, 22.3], [1.997, 2.16, 19.72], [1.747, 3.298, 23.394], [7.001, 0.633, 22.29], [3.498, 5.886, 22.299], [8.545, 2.082, 19.73], [1.926, 6.297, 18.014], [7.171, 2.085, 15.265], [7.065, 0.741, 20.208], [8.959, 2.759, 15.958], [5.166, 7.199, 19.709], [7.244, 9.798, 17.747], [6.998, 4.444, 23.82], [3.7, 8.416, 19.301], [7.024, 6.07, 20.19], [3.747, 3.254, 19.568], [3.432, 6.031, 20.201], [10.498, 4.443, 23.822], [1.892, 7.58, 19.558], [3.497, 4.444, 23.822], [6.249, 10.179, 16.021], [8.471, 6.489, 15.975], [9.44, 2.455, 11.689], [6.631, 3.287, 12.88], [1.646, 3.055, 11.154], [6.884, 3.288, 19.984], [2.186, 6.084, 14.969], [8.386, 5.07, 11.527], [5.218, 5.773, 18.219], [0.339, 3.456, 12.813], [9.383, 3.458, 14.209], [5.307, 1.881, 19.612], [1.41, 4.005, 19.111], [1.89, 2.363, 16.043], [2.859, 7.087, 11.994], [8.174, 10.04, 14.175], [10.415, 1.028, 16.121], [3.449, 9.38, 16.796]]}, "run_times": ["melt and quench of 2 cells with the learned potential PET-MAD, 64 runs (162 atoms): 2,123 to 4,220 s each on 4 vCPUs (AMD EPYC, Intel Xeon).", "r²SCAN relaxation, 127 runs (162 atoms): 100 to 1,238 s each on 16 vCPUs (AMD EPYC, Intel Xeon).", "HSE06 single point, 4 runs (162 atoms): 411 to 592 s each on 16 vCPUs (AMD EPYC)."]}